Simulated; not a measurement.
{"series": "Exchange of hydroxide, oxide or water for C₆H₆O₃, to give Mo(VI) with 1 × maltolate, at a net charge of q", "what_changes": "the net charge q, by protons", "about": "These values are gathered from the members' own records, and the series may have further members that aren't given here. A pair of members is compared in the methods that have both. The methods disagree on it if two put it in opposite orders, each by more than any stated margin, and it's otherwise too close to tell if one is within that margin. Signs are counted likewise. A percentage is null where the mean size is within the margin. Agreement between methods doesn't show that they're right.", "quantities": [{"quantity": "log₁₀ K of exchange, with 12 outer waters", "methods_and_checks": ["Single points in def2-TZVPD and SMD water, with any CCSD(T) in a local approximation (DLPNO) and near its basis limit, on B3LYP-D4's structures and vibrations of the lowest forms that a learned potential proposed, at 25 °C. Any CCSD(T) has ωB97M-V's outer waters. All methods share their arrangements, which scatter by about 6 kJ/mol a solute, so small differences between members may be chance. We found too few measured constants of this sort to check it. As a rough guide, this is the check of our binding constants. Against 553 binding constants that were measured, or follow from measured constants, ωB97M-V's values with 12 outer waters were 2.5 powers of ten off on average (50% of their mean size), with a mean error of +1.8.", "The local approximation can err more for a metal's oxo ions than for other species. On seven such reactions it was within 0.04 eV of canonical CCSD(T) for four, and off by 1.0, 2.2 and 2.3 powers of ten for the rest, the last being for HMnO₄'s pKa with no outer waters, which it puts at −2.0 against the canonical −4.3 (about 50% off)."], "members": [{"member": "q = 0", "note": "[MoO₂(OH)₂(H₂O)] + C₆H₆O₃ ⇌ [MoO₂(C₆H₅O₃)(OH)(H₂O)] + H₂O.", "ωB97M-V": 8.5, "PBE0-D3(BJ)": 6.9, "r²SCAN-D4": 8.1, "CCSD(T)": 10.0}, {"member": "q = −1", "note": "[MoO₃(OH)]⁻ + C₆H₆O₃ ⇌ [MoO₃(C₆H₅O₃)(H₂O)]⁻.", "ωB97M-V": 3.3, "PBE0-D3(BJ)": 0.6, "r²SCAN-D4": 2.8, "CCSD(T)": 5.6}, {"member": "q = −2", "note": "[MoO₄]²⁻ + C₆H₆O₃ ⇌ [MoO₃(C₆H₅O₃)(OH)]²⁻.", "ωB97M-V": -1.4, "PBE0-D3(BJ)": -3.6, "r²SCAN-D4": 0.3, "CCSD(T)": 1.2}], "agreement": {"margin": 0.5, "all methods": {"on_each_member's_sign": {"agree": 2, "disagree": 1}, "on_each_pair's_order": {"agree": 3, "disagree": 0}}, "PBE0-D3(BJ) against ωB97M-V": {"on_each_member's_sign": {"agree": 3, "disagree": 0}, "on_each_pair's_order": {"agree": 3, "disagree": 0}, "mean_difference": -2.17, "mean_absolute_difference_as_percent_of_the_mean_size": 49.2, "mean_absolute_difference_in_changes_between_members_as_percent_of_their_mean_size": 11.1}, "r²SCAN-D4 against ωB97M-V": {"on_each_member's_sign": {"agree": 2, "disagree": 0, "too_close_to_tell": 1}, "on_each_pair's_order": {"agree": 3, "disagree": 0}, "mean_difference": 0.267, "mean_absolute_difference_as_percent_of_the_mean_size": 19.7, "mean_absolute_difference_in_changes_between_members_as_percent_of_their_mean_size": 22.2}, "CCSD(T) against ωB97M-V": {"on_each_member's_sign": {"agree": 2, "disagree": 1}, "on_each_pair's_order": {"agree": 3, "disagree": 0}, "mean_difference": 2.13, "mean_absolute_difference_as_percent_of_the_mean_size": 48.5, "mean_absolute_difference_in_changes_between_members_as_percent_of_their_mean_size": 11.1}}}, {"quantity": "log₁₀ K of exchange, with no outer waters", "methods_and_checks": ["Single points in def2-TZVPD and SMD water, with any CCSD(T) in a local approximation (DLPNO) and near its basis limit, on B3LYP-D4's structures and vibrations of the lowest forms that a learned potential proposed, at 25 °C. Each species' form was chosen by ωB97M-V, allowing for outer waters, and so needn't be its lowest without them, or in another method. We found too few measured constants of this sort to check it. As a rough guide, this is the check of our binding constants. Against 553 binding constants that were measured, or follow from measured constants, ωB97M-V's values with no outer waters were 9.3 powers of ten off on average (185% of their mean size), with a mean error of +9.3.", "The local approximation can err more for a metal's oxo ions than for other species. On seven such reactions it was within 0.04 eV of canonical CCSD(T) for four, and off by 1.0, 2.2 and 2.3 powers of ten for the rest, the last being for HMnO₄'s pKa with no outer waters, which it puts at −2.0 against the canonical −4.3 (about 50% off)."], "members": [{"member": "q = 0", "note": "[MoO₂(OH)₂(H₂O)] + C₆H₆O₃ ⇌ [MoO₂(C₆H₅O₃)(OH)(H₂O)] + H₂O.", "ωB97M-V": 5.7, "PBE0-D3(BJ)": 5.6, "r²SCAN-D4": 6.7, "LC-ωPBE-D3(BJ)": 5.9, "CCSD(T)": 7.2}, {"member": "q = −1", "note": "[MoO₃(OH)]⁻ + C₆H₆O₃ ⇌ [MoO₃(C₆H₅O₃)(H₂O)]⁻.", "ωB97M-V": -1.6, "PBE0-D3(BJ)": -2.2, "r²SCAN-D4": 0.4, "LC-ωPBE-D3(BJ)": -2.2, "CCSD(T)": 0.7}, {"member": "q = −2", "note": "[MoO₄]²⁻ + C₆H₆O₃ ⇌ [MoO₃(C₆H₅O₃)(OH)]²⁻.", "ωB97M-V": -6.5, "PBE0-D3(BJ)": -7.7, "r²SCAN-D4": -4.6, "LC-ωPBE-D3(BJ)": -7.3, "CCSD(T)": -3.8}], "agreement": {"margin": 0.5, "all methods": {"on_each_member's_sign": {"agree": 2, "disagree": 1}, "on_each_pair's_order": {"agree": 3, "disagree": 0}}, "PBE0-D3(BJ) against ωB97M-V": {"on_each_member's_sign": {"agree": 3, "disagree": 0}, "on_each_pair's_order": {"agree": 3, "disagree": 0}, "mean_difference": -0.633, "mean_absolute_difference_as_percent_of_the_mean_size": 13.8, "mean_absolute_difference_in_changes_between_members_as_percent_of_their_mean_size": 9.0}, "r²SCAN-D4 against ωB97M-V": {"on_each_member's_sign": {"agree": 2, "disagree": 0, "too_close_to_tell": 1}, "on_each_pair's_order": {"agree": 3, "disagree": 0}, "mean_difference": 1.63, "mean_absolute_difference_as_percent_of_the_mean_size": 35.5, "mean_absolute_difference_in_changes_between_members_as_percent_of_their_mean_size": 8.2}, "LC-ωPBE-D3(BJ) against ωB97M-V": {"on_each_member's_sign": {"agree": 3, "disagree": 0}, "on_each_pair's_order": {"agree": 3, "disagree": 0}, "mean_difference": -0.4, "mean_absolute_difference_as_percent_of_the_mean_size": 11.6, "mean_absolute_difference_in_changes_between_members_as_percent_of_their_mean_size": 8.2}, "CCSD(T) against ωB97M-V": {"on_each_member's_sign": {"agree": 2, "disagree": 1}, "on_each_pair's_order": {"agree": 3, "disagree": 0}, "mean_difference": 2.17, "mean_absolute_difference_as_percent_of_the_mean_size": 47.1, "mean_absolute_difference_in_changes_between_members_as_percent_of_their_mean_size": 9.8}}}, {"quantity": "the product's shortest bond from the centre to that ligand, in Å", "methods_and_checks": ["B3LYP-D4 in C-PCM water, with no outer waters. Each species' form was chosen by ωB97M-V, allowing for outer waters, and so needn't be its lowest without them, or in another method."], "members": [{"member": "q = 0", "note": "In [MoO₂(C₆H₅O₃)(OH)(H₂O)].", "B3LYP-D4": 2.014}, {"member": "q = −1", "note": "In [MoO₃(C₆H₅O₃)(H₂O)]⁻.", "B3LYP-D4": 2.125}, {"member": "q = −2", "note": "In [MoO₃(C₆H₅O₃)(OH)]²⁻.", "B3LYP-D4": 2.211}]}]}